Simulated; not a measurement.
{"formula": "KAgBaCl4", "space_group": "P2_1/m", "property": "spin–orbit splittings at the band edges", "method": {"name": "r²SCAN with spin–orbit coupling", "program": "dft", "known_error": "In our tests on 11 semiconductors with no atom heavier than tellurium, r²SCAN's split-off energies were typically 5% under the measured ones (in Carrier and Wei, arXiv:cond-mat/0403409), while its gaps are usually too narrow, and its spin splittings have had only one test against measurement (Sakano et al., arXiv:1205.3005)."}, "notes": ["The bands, and so the gap, were made self-consistent with spin–orbit coupling, with no atom moved.", "The crystal has an inversion, which with time reversal keeps every level twofold, so no band's spins are split.", "Coordinates of k are in the reciprocal axes of the conventional cell.", "The remaining notes are on the crystal's structure and ground state.", "r²SCAN+rVV10 puts Cu's and Ag's filled d levels too high, so such a compound's gap is typically 1 to 2 eV too narrow, and can close."], "structure": {"cell": {"a": 7.23, "b": 6.813, "c": 8.618, "beta": 108.64}, "sites": [["K", "2e", 0.2396, 0.25, 0.0587], ["Ag", "2e", 0.7528, 0.25, 0.7054], ["Ba", "2e", 0.2385, 0.25, 0.5619], ["Cl", "2e", 0.5598, 0.25, 0.8939], ["Cl", "2e", 0.5632, 0.25, 0.3973], ["Cl", "4f", 0.0195, 0.5109, 0.7414]], "relaxed_in": "r²SCAN+rVV10", "starting_structure": "a calculated one from the Alexandria database"}, "values": {"r²SCAN_gap_without_the_coupling_eV": 3.8, "r²SCAN_gap_with_the_coupling_eV": 3.78, "valence_top_at": "near k = (0.33, 0, 0.33)", "conduction_bottom_at": "Γ", "valence_spin_splitting_meV": 0, "valence_spin_splitting_coefficient_α_eV_Å": 0, "conduction_spin_splitting_meV": 0, "conduction_spin_splitting_coefficient_α_eV_Å": 0}, "ground_state": {"method": "r²SCAN+rVV10", "program": "dft", "energy_above_hull_meV_per_atom": 77, "magnetic_order": "none"}, "notes_on_the_results": {"notes": ["Without the coupling, neither edge is a threefold level that lies clear of the other bands, so no split-off energy is given."]}, "run_times": {"this_property": ["r²SCAN single point, 2 runs (14 atoms): 12 s (24 k-points) and 34 s (96 k-points) on 4 vCPUs (Intel Xeon).", "r²SCAN single point with band energies (14 atoms, 24 k-points, bands at 76 k-points): 14 s on 16 vCPUs (Intel Xeon).", "r²SCAN single point with band energies (14 atoms, 24 k-points, bands at 16 k-points): 19 s on 4 vCPUs (Intel Xeon).", "r²SCAN+SOC single point with band energies (14 atoms, 24 k-points, with a search for the band edges over many further k-points): 11 s on 16 vCPUs (AMD EPYC).", "Together these used 11 vCPU-minutes."]}}